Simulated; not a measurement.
{"material": "AlN with Hf on 6.25% of the cation sites and compensating vacancies on 2.08% of the cation sites, as a (0001) film at 0% biaxial strain", "series": ["AlN with 3 X on cation sites and 1 cation vacancy, in a cell of 48 formula units, as a film at 0% strain: the element X changes", "AlN with 3 Hf on cation sites and 1 cation vacancy, in a cell of 48 formula units, as a film: the strain changes"], "method": "Plane-wave PAW DFT in our DFT code, with static nuclei, in a neutral periodic cell of 48 formula units, Al44Hf3N48. Structures were searched with the learned potential PET-MAD, which also proposed the steps, and relaxed on r²SCAN+rVV10's forces at the k-point (¼, ¼, ¼). Values in r²SCAN, PBEsol and LDA are each relaxed again in that functional, on its own lattice, and HSE06's are single points on the r²SCAN+rVV10 structures. Energies, gaps and charges are taken on four k-points that include Γ, after a search for lower electronic states, which also tries spin in the main method, and in the others if the gap is narrow. A gap is between the last filled and the first empty level there, a defect's included. The smooth cutoff is centred at 570 eV, or 510 eV in HSE06. The film is a bulk cell with no surfaces, whose plane is held at this strain from the same composition's stress-free wurtzite phase (positive is tensile). Its height is free. The cations are in one fixed quasi-random arrangement. Coordinations are Hoppe's effective ones, with their weighted bond lengths. The dopants' and vacancies' sites aren't searched again in the reversed state, so it can differ in energy. Uniform reversal is a climbing elastic band on which the columns of atoms along c are held in step. The atoms are otherwise free. A barrier is its top over the starting state. That top wasn't tested for a second unstable direction, so a lower way may lie beside it. The polarisation is half the charge that a reversal moves along c, by Berry phases. Those phases, and the images' and the reversed state's energies, are at (¼, ¼, ¼). The steepest slope is the field along c at which the band's own path would run downhill throughout. Nothing is relaxed in a field, so it only estimates the intrinsic coercive field. Real films switch by nuclei and moving walls, at lower fields. The free path holds no atoms, and its barrier depends on the cell's size. It was searched with PET-MAD, on which its way between the saddles rests. The other methods have only the saddle that is highest in the main one.", "known_errors": ["The checks against measurements give mean differences, for r²SCAN+rVV10 unless another method is named. Our marks were set beforehand. A value's is in brackets, and changes between compositions or stresses have to be within 50% of their size, with 80% going the right way.", "The polarisation, against the remanent one of AlScN, AlBN, AlYN, AlGdN, GaScN and ZnMgO films: 7% off on 15 values (mark 10%); the changes are 37% off; 6 of 6 go the right way. This met our marks.", "The steepest slope of a uniform reversal's energy against its polarisation, in stress-free cells, against alloy films' coercive fields: 4.0 times as large on 9 values (mark 50%). This missed our marks. In clamped AlScN it's 6 times. Films switch by nuclei and moving walls.", "That slope's relative changes, against those of coercive fields: the changes are 39% off; 12 of 14 go the right way. This met our marks.", "Barriers have no measured values. Other dopants weren't checked, nor the effects of vacancies.", "VASP's r²SCAN+rVV10 differs by 1% on 6 barriers (of 228 meV per formula unit on average).", "In undoped crystals, on 24 barriers (of 409 meV per formula unit on average), the differences from the RPA are 3% for r²SCAN+rVV10, 4% for r²SCAN, 8% for PBEsol, 4% for LDA and 2% for HSE06.", "The free path is searched twice, the second time harder, and the lower sound one is kept. ", "Our DFT code warns that the Berry phases' mesh is coarse, but 2×2×4 k-points changed 7 polarisations by 0.2% at most.", "Another quasi-random arrangement of the dopants changed 12 uniform barriers by 4% on average, and 19 meV per formula unit at most."], "starting_state": {"r²SCAN+rVV10": {"a_A": 3.138, "c_A": 4.995, "c_over_a": 1.591, "mean_u": 0.3855, "least_and_most_buckling_of_a_column_A": [0.1, 0.64], "volume_per_cation_site_A3": 21.3, "by_element": {"Al": {"coordination": 4.0, "bond_A": 1.892, "bader_charge_e": 2.5}, "Hf": {"coordination": 4.2, "bond_A": 2.047, "bader_charge_e": 2.34}, "N": {"coordination": 3.9, "bond_A": 1.898, "bader_charge_e": -2.44}}, "mean_stress_in_the_plane_GPa": 0.0}, "gap_eV": {"r²SCAN+rVV10": 3.18, "HSE06": 3.91}}, "uniform_reversal": {"by the layered hexagonal structure": {"motion": "Each buckled layer flattens, and buckles the other way.", "barrier_meV_per_formula_unit": {"r²SCAN+rVV10": 352.8, "r²SCAN": 358.3, "PBEsol": 316.8, "LDA": 323.2, "HSE06": 351.0}, "polarisation_uC_per_cm2": {"r²SCAN+rVV10": 128.3, "r²SCAN": 128.2, "PBEsol": 127.1, "LDA": 129.1}, "steepest_slope_as_a_field_there_and_back_MV_per_cm": {"r²SCAN+rVV10": [29.7, 29.7], "r²SCAN": [29.9, 30.0], "PBEsol": [27.0, 26.9], "LDA": [27.9, 27.9]}, "reversed_state's_energy_meV_per_formula_unit": {"r²SCAN+rVV10": 2.5, "r²SCAN": 2.5, "PBEsol": 2.3, "LDA": 2.4}, "r²SCAN+rVV10": {"anions'_mean_travel_against_the_cations_A": 1.151, "effective_charge_of_an_anion_over_that_travel_e": -2.96, "images": {"charge_switched_uC_per_cm2": [0.0, 7.3, 19.2, 38.3, 64.3, 94.4, 128.7, 161.4, 191.9, 217.6, 236.8, 249.1, 256.6], "energy_meV_per_formula_unit": [0.0, 15.5, 60.1, 135.1, 231.1, 316.0, 352.9, 319.0, 234.9, 140.4, 64.9, 18.7, 2.5], "largest_force_left_eV_per_A": 0.04}}, "top": {"r²SCAN+rVV10": {"a_A": 3.138, "c_A": 4.486, "c_over_a": 1.429, "mean_u": 0.5001, "least_and_most_buckling_of_a_column_A": [0.0, 0.01], "volume_per_cation_site_A3": 19.13, "by_element": {"Al": {"coordination": 3.5, "bond_A": 1.827, "bader_charge_e": 2.52}, "Hf": {"coordination": 4.4, "bond_A": 2.012, "bader_charge_e": 2.33}, "N": {"coordination": 3.4, "bond_A": 1.836, "bader_charge_e": -2.46}}, "mean_stress_in_the_plane_GPa": -28.9}, "gap_eV": {"r²SCAN+rVV10": 3.16, "HSE06": 3.91}}}}, "lowest_free_path_found": {"search": "PET-MAD relaxed 10 paths, towards 1 reversed state. The one that was kept, by its r²SCAN+rVV10 top, began as the route by the layered hexagonal structure, taken by single columns. It has 22 high summits in PET-MAD, of which r²SCAN+rVV10 refined 1.", "barrier_meV_per_formula_unit": {"r²SCAN+rVV10": 80.6, "r²SCAN": 77.2, "PBEsol": 78.5, "LDA": 81.7, "HSE06": 77.7}, "r²SCAN+rVV10": {"barrier_eV_per_cell": 3.87, "barrier_over_the_lowest_uniform_one": 0.23, "columns_at_the_top": {"under a fifth of the way": 16, "on their way": 2, "over four fifths of the way": 6}}, "top": {"r²SCAN+rVV10": {"a_A": 3.138, "c_A": 5.067, "c_over_a": 1.615, "mean_u": 0.4521, "least_and_most_buckling_of_a_column_A": [-0.68, 0.66], "volume_per_cation_site_A3": 21.61, "by_element": {"Al": {"coordination": 3.9, "bond_A": 1.884, "bader_charge_e": 2.5}, "Hf": {"coordination": 4.2, "bond_A": 2.048, "bader_charge_e": 2.34}, "N": {"coordination": 3.8, "bond_A": 1.891, "bader_charge_e": -2.44}}, "mean_stress_in_the_plane_GPa": -1.3}, "gap_eV": {"r²SCAN+rVV10": 3.07, "HSE06": 3.84}}}, "changes": {"from": "AlN with Hf on 6.25% of the cation sites and compensating vacancies on 2.08% of the cation sites, stress-free", "the barrier to uniform reversal by the layered hexagonal structure, in meV per formula unit": {"r²SCAN+rVV10": 175.0, "r²SCAN": 171.0, "PBEsol": 171.2, "LDA": 179.7, "HSE06": 175.3, "methods_agree_on_the_sign": "yes"}, "the barrier on the lowest free path found, in meV per formula unit": {"r²SCAN+rVV10": 0.5, "r²SCAN": 0.4, "PBEsol": 0.6, "LDA": 0.7, "HSE06": 0.7, "methods_agree_on_the_sign": "too close to tell"}, "the polarisation that reverses by the layered hexagonal structure, in μC/cm²": {"r²SCAN+rVV10": 0.1, "r²SCAN": 0.1, "PBEsol": 0.0, "LDA": 0.1, "methods_agree_on_the_sign": "too close to tell"}}, "r²SCAN+rVV10_structure_at_the_top_by_the_layered_hexagonal_structure": {"cell_A": [[9.415, 0.0, 0.0], [0.0, 10.872, 0.0], [0.0, 0.0, 8.971]], "fractional_positions": {"Al": "0.9975 0.0006 0.9705; 0.1652 0.2530 0.9748; 0.0021 0.1668 0.2190; 0.1647 0.4194 0.2202; 0.9959 0.9999 0.4707; 0.1651 0.2553 0.4664; 0.0030 0.1678 0.7222; 0.1620 0.4178 0.7213; 0.9985 0.5010 0.9711; 0.1636 0.7468 0.9694; 0.9985 0.6674 0.2200; 0.1629 0.9132 0.2088; 0.9974 0.5004 0.4706; 0.1618 0.7443 0.4726; 0.9982 0.6647 0.7218; 0.1618 0.9150 0.7326; 0.3329 0.9984 0.9711; 0.5030 0.2497 0.9822; 0.3310 0.1683 0.2088; 0.5015 0.4166 0.2201; 0.5043 0.2524 0.4576; 0.3300 0.1655 0.7332; 0.3319 0.5037 0.9821; 0.5051 0.7446 0.9347; 0.3324 0.6712 0.2205; 0.5011 0.9171 0.2056; 0.3321 0.5042 0.4595; 0.5086 0.7429 0.5121; 0.3265 0.6721 0.7226; 0.5021 0.9177 0.7343; 0.6697 0.9993 0.9685; 0.8345 0.2500 0.9720; 0.6697 0.1653 0.2184; 0.8345 0.4134 0.2201; 0.6710 0.9985 0.4722; 0.8347 0.2486 0.4692; 0.6709 0.1633 0.7224; 0.8385 0.4127 0.7216; 0.6724 0.5061 0.9433; 0.8271 0.7476 0.9327; 0.8358 0.9181 0.2193; 0.6738 0.5051 0.4983; 0.8276 0.7481 0.5092; 0.8359 0.9186 0.7220", "Hf": "0.3343 0.9979 0.4701; 0.4955 0.4159 0.7207; 0.6673 0.6684 0.2214", "N": "0.0015 0.0022 0.2180; 0.1669 0.2523 0.2182; 0.0032 0.1666 0.4704; 0.1660 0.4201 0.4650; 0.0020 0.0035 0.7234; 0.1686 0.2526 0.7233; 0.0015 0.1674 0.9710; 0.1670 0.4187 0.9767; 0.9978 0.5007 0.2199; 0.1646 0.7481 0.2184; 0.9952 0.6647 0.4750; 0.1537 0.9089 0.4687; 0.9998 0.4984 0.7220; 0.1615 0.7517 0.7238; 0.9961 0.6662 0.9670; 0.1658 0.9161 0.9727; 0.3318 0.0009 0.2187; 0.4997 0.2491 0.2175; 0.3341 0.1800 0.4682; 0.5016 0.4195 0.4729; 0.3296 0.9996 0.7216; 0.5006 0.2344 0.7227; 0.3331 0.1667 0.9738; 0.5000 0.4179 0.9681; 0.3350 0.5017 0.2215; 0.4875 0.7585 0.2212; 0.3343 0.6698 0.4728; 0.5131 0.9082 0.4743; 0.3169 0.5089 0.7204; 0.4915 0.7533 0.7242; 0.3336 0.6684 0.9703; 0.5003 0.9165 0.9652; 0.6669 0.9994 0.2173; 0.8361 0.2476 0.2213; 0.6670 0.1655 0.4663; 0.8342 0.4138 0.4734; 0.6683 0.9998 0.7237; 0.8354 0.2464 0.7201; 0.6682 0.1665 0.9746; 0.8340 0.4152 0.9684; 0.6682 0.4858 0.2204; 0.8460 0.7583 0.2211; 0.6684 0.6652 0.4607; 0.8338 0.9159 0.4742; 0.6780 0.4997 0.7216; 0.8389 0.7546 0.7209; 0.6666 0.6669 0.9825; 0.8339 0.9154 0.9672"}}, "run_times": ["one route's r²SCAN+rVV10 relaxations and elastic bands in our DFT code, with starts and steps from PET-MAD (95 atoms): 627 s on 8 vCPUs (AMD EPYC 9755).", "a search for paths with PET-MAD, and its r²SCAN+rVV10 saddles in our DFT code, 2 runs (95 atoms): 2,931 to 4,742 s each on 16 vCPUs (AMD EPYC 9755, Intel Xeon 6975P-C).", "r²SCAN+rVV10 single points in our DFT code, with a search for lower electronic states and Bader charges (95 atoms): 427 s on 8 vCPUs (AMD EPYC 9755).", "the phases, bands and saddle relaxed again in r²SCAN, in our DFT code, with steps from PET-MAD (95 atoms): 520 s on 8 vCPUs (AMD EPYC 9755).", "r²SCAN single points in our DFT code, with a search for lower electronic states (95 atoms): 168 s on 8 vCPUs (AMD EPYC 9755).", "the phases, bands and saddle relaxed again in PBEsol, in our DFT code, with steps from PET-MAD (95 atoms): 387 s on 8 vCPUs (AMD EPYC 9755).", "PBEsol single points in our DFT code, with a search for lower electronic states (95 atoms): 48 s on 8 vCPUs (AMD EPYC 9755).", "the phases, bands and saddle relaxed again in LDA, in our DFT code, with steps from PET-MAD (95 atoms): 343 s on 8 vCPUs (AMD EPYC 9755).", "LDA single points in our DFT code, with a search for lower electronic states (95 atoms): 36 s on 8 vCPUs (AMD EPYC 9755).", "HSE06 single points in our DFT code, with a search for lower electronic states (95 atoms): 24 s on one H100.", "r²SCAN+rVV10 single points in our DFT code, with a search for lower electronic states and Berry phases (95 atoms): 376 s on 8 vCPUs (AMD EPYC 9755).", "r²SCAN single points in our DFT code, with a search for lower electronic states and Berry phases (95 atoms): 346 s on 8 vCPUs (AMD EPYC 9755).", "PBEsol single points in our DFT code, with a search for lower electronic states and Berry phases (95 atoms): 100 s on 8 vCPUs (AMD EPYC 9755).", "LDA single points in our DFT code, with a search for lower electronic states and Berry phases (95 atoms): 79 s on 8 vCPUs (AMD EPYC 9755)."]}